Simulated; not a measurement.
{"formula": "Ba3In2P4", "space_group": "Pnnm", "property": "lattice thermal conductivity", "of": {"temperature_K": 300}, "method": {"name": "the phonons' Boltzmann equation with three-phonon, four-phonon and isotope scattering, and wave-like tunnelling between branches, on forces from r²SCAN+rVV10", "program": "The DFT code, phono3py 4.13 and FourPhonon 1.3, with our own scripts for the force constants", "known_error": "In our test of r²SCAN near 300 K on 44 crystals that are bonded in three dimensions, it lay typically 13% above single crystals' measured values and 50% above polycrystals', and one in ten was off by a factor of 2."}, "notes": ["The crystal is taken as perfectly ordered, and any mixing of its elements on one kind of site, as in a solid solution, would usually lower the conductivity, and greatly if their masses differ widely.", "The conductivity is a mean over directions, for the perfect lattice as it is at 0 K, whether or not that survives to this temperature.", "The force constants were fitted to the forces in 78 randomly displaced supercells, with Born charges found by perturbation theory with r²SCAN.", "The strongest bonds set the cubic forces' share, which says little of a loosely held atom.", "The carriers' medians are weighted by the heat that each mode carries, and that of the free path needn't be the product of the other two. These medians follow whichever modes still carry the heat, so more scattering can raise them.", "The carriers' speed along a direction is only its part that way, and the figures that name no direction are of the mean.", "Branches are counted from the lowest at each wavevector.", "The phonons' mesh has 405 wavevectors, and a listed mode's share of the heat is that of all its equivalent wavevectors together. The modes nearest Γ also stand for the longer waves that the mesh misses, so their shares, and those of the lowest frequencies, depend on the mesh.", "Tunnelling between branches is in the conductivity, and is left out of the shares of the heat and of the medians.", "An element's sites are numbered in the order in which the structure lists them.", "Wavevectors q are in the reciprocal axes of the conventional cell."], "caution": "The crystal's structure or ground state is in some doubt; see the notes after the results.", "values": {"conductivity_W_per_m_K": 3.0, "conductivity_by_axis_W_per_m_K": {"a": 2.2, "b": 2.3, "c": 4.5}, "isotopically_pure_conductivity_W_per_m_K": 3.0, "conductivity_in_100_nm_grains_W_per_m_K": 1.9, "conductivity_by_axis_within_one_100_nm_grain_W_per_m_K": {"a": 1.4, "b": 1.4, "c": 2.9}, "frequency_below_which_heat_is_carried_in_100_nm_grains_cm-1": {"50%": 50, "90%": 105}, "percent_of_heat_by_the_lowest_three_branches_in_100_nm_grains": 40, "lattice_thermal_diffusivity_mm2_per_s": 2.3, "isochoric_heat_capacity_MJ_per_m3_K": 1.3, "heat_carriers": {"median_free_path_nm": 42, "median_speed_km_per_s": 2.0, "median_lifetime_ps": 21, "percent_of_heat_capacity_that_carries_half_the_heat": 0.93}, "heat_carriers_along_the_best_direction": {"median_speed_km_per_s": 1.6, "median_lifetime_ps": 18, "percent_of_heat_capacity_that_carries_half_the_heat": 0.74}, "heat_carriers_along_the_worst_direction": {"median_speed_km_per_s": 1.2, "median_lifetime_ps": 23, "percent_of_heat_capacity_that_carries_half_the_heat": 0.47}, "frequency_below_which_heat_is_carried_cm-1": {"50%": 38, "90%": 90}, "percent_of_heat_by_frequency_cm-1": {"0 to 20": 17, "20 to 40": 36, "40 to 60": 21, "60 to 80": 13, "80 to 100": 6, "100 to 120": 3, "over 120": 4}, "percent_of_heat_by_branch": {"1": 18, "2": 19, "3": 17, "4": 10, "5": 8, "6": 2, "7 to 54": 26}, "modes_that_carry_the_most_heat": [{"branch": 3, "at": "q = (0, 0, 1/15)", "equivalent_wavevectors": 2, "frequency_cm-1": 22, "speed_km_per_s": 4.3, "lifetime_ps": 120, "percent_of_heat": 4.8}, {"branch": 3, "at": "q = (1/9, 0, 1/15)", "equivalent_wavevectors": 4, "frequency_cm-1": 29, "speed_km_per_s": 4.1, "lifetime_ps": 44, "percent_of_heat": 2.8}, {"branch": 2, "at": "q = (1/9, 1/3, 1/15)", "equivalent_wavevectors": 8, "frequency_cm-1": 23, "speed_km_per_s": 2.2, "lifetime_ps": 60, "percent_of_heat": 2.4}, {"branch": 2, "at": "q = (1/9, 0, 0)", "equivalent_wavevectors": 2, "frequency_cm-1": 13, "speed_km_per_s": 2.5, "lifetime_ps": 170, "percent_of_heat": 2.3}, {"branch": 4, "at": "q = (1/9, 1/3, 0)", "equivalent_wavevectors": 4, "frequency_cm-1": 33, "speed_km_per_s": 3.5, "lifetime_ps": 37, "percent_of_heat": 2.1}, {"branch": 1, "at": "q = (0, 0, 1/15)", "equivalent_wavevectors": 2, "frequency_cm-1": 13, "speed_km_per_s": 2.5, "lifetime_ps": 150, "percent_of_heat": 2.1}, {"branch": 3, "at": "q = (1/9, 0, 0)", "equivalent_wavevectors": 2, "frequency_cm-1": 16, "speed_km_per_s": 3.0, "lifetime_ps": 100, "percent_of_heat": 2.0}, {"branch": 5, "at": "q = (1/9, 1/3, 1/15)", "equivalent_wavevectors": 8, "frequency_cm-1": 42, "speed_km_per_s": 3.7, "lifetime_ps": 18, "percent_of_heat": 2.0}], "heat_capacity_weighted_anharmonic_linewidth_percent_of_frequency": 1.5, "cubic_forces_at_classical_thermal_displacements_percent_of_harmonic": 20, "four_phonon_percent_of_heat_carrying_phonons_scattering": 5, "tunnelling_percent_of_conductivity": 4}, "structure": {"cell": {"a": 7.395, "b": 16.759, "c": 4.386}, "sites": [["Ba", "2a", 0, 0, 0], ["Ba", "4g", 0.3101, 0.2028, 0], ["In", "4g", 0.1268, 0.4179, 0], ["P", "4g", 0.2221, 0.5664, 0], ["P", "4g", 0.2604, 0.8399, 0]], "relaxed_in": "r²SCAN+rVV10", "starting_structure": "a guess, made by putting other elements into another crystal's structure, and relaxing or resizing it with learned potentials"}, "ground_state": {"method": "r²SCAN+rVV10", "program": "dft", "energy_above_hull_meV_per_atom": 11, "magnetic_order": "none"}, "notes_on_the_results": {"notes": ["The conductivity would be 5% higher without four-phonon scattering, and 2% lower in the relaxation-time approximation.", "Our own correction for the longest sound waves, which phono3py's mesh samples poorly, gives 13% of the conductivity.", "The grains' walls are taken to scatter every phonon. The conductivity in grains includes 0.12 W/(m K) of tunnelling, which was calculated again with the walls' scattering added to the modes' widths. The values by axis within one grain include tunnelling.", "Tunnelling isn't calculated again for the mean values without four-phonon scattering and with one isotope of each element, but is held at 0.12 W/(m K).", "By the fitted force constants, the lowest optical mode at Γ is 36 cm⁻¹, moving the atoms mostly along a, with 43% of its kinetic energy on In, 39% on Ba (30% on Ba1) and 18% on P (11% on P1); and the lowest mode of the waves that double the cell, at q = (0, 1/2, 0), is 21 cm⁻¹, moving the atoms mostly along a, with 53% of its kinetic energy on Ba (33% on Ba2 and 20% on Ba1), 31% on In and 16% on P. Under 40 cm⁻¹ the fit can be off by tens of cm⁻¹, and can hide a weak instability. A mode can be low because its atoms are heavy, so these shares needn't show which atom is held most loosely.", "A separate calculation of its harmonic spectrum, by frozen waves, found no imaginary mode at its own wavevectors.", "The remaining notes are on the crystal's structure and ground state.", "The crystal lies 11 meV per atom above another structure of this formula, one from the Materials Project in space group C2/c.", "At its size, the gap in r²SCAN+rVV10 is typically 20 to 40% too narrow, by our tests, and can be under half the real one."]}, "run_times": {"this_property": ["Drawing of randomly displaced supercells: 1 s on 4 vCPUs (AMD EPYC).", "r²SCAN+rVV10 single point, 82 runs: from 5 s (54 atoms, 4 k-points) to 73 s (90 atoms, 6 k-points) on 16 vCPUs, summing to 29 min.", "r²SCAN DFPT permittivity and Born charges with their ground state (18 atoms, 80 k-points, further k-points of its own for the field's response): 65 s on 16 vCPUs (AMD EPYC).", "phono3py and FourPhonon, phonon Boltzmann transport with three-phonon scattering and randomly sampled four-phonon processes, after a fit of force constants to given forces (18 atoms, 405 three-phonon q-points): 3.1 min on 16 vCPUs (Intel Xeon).", "Together these used 8.8 vCPU-hours."]}}